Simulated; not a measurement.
{"formula": "Ra3Fe2O8", "space_group": "R-3m", "property": "altermagnetism and spin splitting", "method": {"name": "r²SCAN+U (U = 2.5 eV on Fe)", "program": "dft", "known_error": "Its classing of a given order agreed with a second analysis for all 137 antiferromagnets in our tests, so it is as sure as the calculated order and structure."}, "notes": ["The values leave out spin–orbit coupling.", "The remaining notes are on the crystal's structure and ground state.", "Nearly all the compounds of Ra from which the hull is built are copies of like elements' compounds, so a missing competing phase is likelier than usual.", "In our tests on oxides, the gap in r²SCAN with a U missed measured ones by 0.5 eV on average, and was about as often too wide as too narrow.", "r²SCAN+U can choose the wrong magnetic order, or give one to a crystal that really has none."], "values": {"is_altermagnet": false, "largest_spin_moment_within_a_sphere_μB": 2.36}, "structure": {"cell": {"a": 5.754, "c": 22.649}, "sites": [["Ra", "3a", 0, 0, 0], ["Ra", "6c", 0, 0, 0.2078], ["Fe", "6c", 0, 0, 0.4038], ["O", "6c", 0, 0, 0.3267], ["O", "18h", 0.1574, 0.8426, 0.5663]], "relaxed_in": "r²SCAN+U (U = 2.5 eV on Fe)", "starting_structure": "a guess, made by putting other elements into another crystal's structure, with its cell estimated from like compounds, by learned potentials and a fit to DFT's volumes"}, "ground_state": {"method": "r²SCAN+U", "program": "dft", "energy_above_hull_meV_per_atom": 99, "magnetic_order": "antiferromagnetic"}, "notes_on_the_results": {"notes": ["In the calculated order, spins are opposed in all of the Fe–Fe pairs at 4.36 Å and in all at 4.61 Å. The real crystal's pattern can be another.", "It isn't an altermagnet, since an inversion takes one spin's atoms to the other's, which makes the two spins' bands the same at every k-point. None of the orders that were searched is one."]}}